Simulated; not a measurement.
{"series": "Responses to fields and strains: Fluorite oxides with 3 Y on cation sites and 3 V on cation sites, in a cell of 32 formula units, stress-free", "what_changes": "the host", "about": "These values are gathered from the members' own records, and the series may have further members that aren't given here. A pair of members is compared in the methods that have both. The methods disagree on it if two put it in opposite orders, each by more than any stated margin, and it's otherwise too close to tell if one is within that margin. Signs are counted likewise. A percentage is null where the mean size is within the margin. Agreement between methods doesn't show that they're right.", "quantities": [{"quantity": "the polar phase's mean static permittivity", "methods_and_checks": ["DFT, for one domain at 0 K, from structures that the learned potential PET-MAD proposed. Each functional has its own relaxations. Against measurements, the static permittivity of stress-free cells in r²SCAN+rVV10 had errors of −31 to +145% (8 values) in HfO2 and its alloys and −11 to +27% (6 values) in ZrO2 and its alloys."], "members": [{"member": "Hf0.5Zr0.5O2", "note": "In r²SCAN+rVV10, r²SCAN, PBEsol and HSE06 the polar cell lies 27 to 34% of the way from the pure phase to the tetragonal phase, so its piezoelectric constants can be far from an undistorted one's.", "r²SCAN+rVV10": 33.3, "r²SCAN": 31.9, "PBEsol": 35.2, "LDA": 37.2, "HSE06": 30.2}, {"member": "HfO2", "note": "In r²SCAN and HSE06 the polar cell lies 28 to 32% of the way from the pure phase to the tetragonal phase, so its piezoelectric constants can be far from an undistorted one's. In r²SCAN+rVV10, r²SCAN and PBEsol the polar cell would deform if it were wholly free, so its permittivity is only that of a held cell. The polar phase's ions don't respond linearly to fields of ±1 MV/cm in r²SCAN+rVV10, so its linear values may hold only for much smaller ones.", "r²SCAN": 31.7, "PBEsol": 116.1, "LDA": 32.5, "HSE06": 28.8}, {"member": "ZrO2", "note": "In r²SCAN+rVV10, r²SCAN, PBEsol and HSE06 the polar cell lies 25 to 35% of the way from the pure phase to the tetragonal phase, so its piezoelectric constants can be far from an undistorted one's. In PBEsol the polar cell would deform if it were wholly free, so its permittivity is only that of a held cell.", "r²SCAN+rVV10": 38.8, "r²SCAN": 36.6, "LDA": 33.8, "HSE06": 34.0}]}, {"quantity": "the polar phase's e33, in C/m²", "methods_and_checks": ["DFT, for one domain at 0 K, from structures that the learned potential PET-MAD proposed. Each functional has its own relaxations. Signs are for an axis along the polarisation, as counted from the fluorite structure. This quantity wasn't checked against measurements in HfO2 or ZrO2."], "members": [{"member": "Hf0.5Zr0.5O2", "note": "In r²SCAN+rVV10, r²SCAN, PBEsol and HSE06 the polar cell lies 27 to 34% of the way from the pure phase to the tetragonal phase, so its piezoelectric constants can be far from an undistorted one's.", "r²SCAN+rVV10": -1.92, "r²SCAN": -1.36, "PBEsol": -2.02, "LDA": -1.58, "HSE06": -1.26}, {"member": "HfO2", "note": "No value in r²SCAN+rVV10. It's unstable against some strain, so nothing that rests on its stiffness is given. In r²SCAN and HSE06 the polar cell lies 28 to 32% of the way from the pure phase to the tetragonal phase, so its piezoelectric constants can be far from an undistorted one's. In r²SCAN+rVV10, r²SCAN and PBEsol the polar cell would deform if it were wholly free. The polar phase's ions don't respond linearly to fields of ±1 MV/cm in r²SCAN+rVV10, so its linear values may hold only for much smaller ones.", "LDA": -1.6, "HSE06": -1.84}, {"member": "ZrO2", "note": "In r²SCAN+rVV10, r²SCAN, PBEsol and HSE06 the polar cell lies 25 to 35% of the way from the pure phase to the tetragonal phase, so its piezoelectric constants can be far from an undistorted one's. In PBEsol the polar cell would deform if it were wholly free.", "r²SCAN+rVV10": -1.97, "r²SCAN": -1.39, "LDA": -1.02, "HSE06": -1.18}], "agreement": {"margin": 0.015, "all methods": {"on_each_member's_sign": {"agree": 3, "disagree": 0}, "on_each_pair's_order": {"agree": 2, "disagree": 1}}, "HSE06 against LDA": {"on_each_member's_sign": {"agree": 3, "disagree": 0}, "on_each_pair's_order": {"agree": 3, "disagree": 0}, "mean_difference": -0.0267, "mean_absolute_difference_as_percent_of_the_mean_size": 17.1, "mean_absolute_difference_in_changes_between_members_as_percent_of_their_mean_size": 96.6}, "r²SCAN+rVV10 against LDA": {"on_each_member's_sign": {"agree": 2, "disagree": 0}, "on_each_pair's_order": {"agree": 0, "disagree": 1}, "mean_difference": -0.645, "mean_absolute_difference_as_percent_of_the_mean_size": 49.6, "mean_absolute_difference_in_changes_between_members_as_percent_of_their_mean_size": 108.9}, "r²SCAN against LDA": {"on_each_member's_sign": {"agree": 2, "disagree": 0}, "on_each_pair's_order": {"agree": 0, "disagree": 1}, "mean_difference": -0.075, "mean_absolute_difference_as_percent_of_the_mean_size": 22.7, "mean_absolute_difference_in_changes_between_members_as_percent_of_their_mean_size": 105.4}}}, {"quantity": "the polar phase's d33 with its plane clamped, in pm/V", "methods_and_checks": ["DFT, for one domain at 0 K, from structures that the learned potential PET-MAD proposed. Each functional has its own relaxations. Signs are for an axis along the polarisation, as counted from the fluorite structure. This quantity wasn't checked against measurements in HfO2 or ZrO2."], "members": [{"member": "Hf0.5Zr0.5O2", "note": "In r²SCAN+rVV10, r²SCAN, PBEsol and HSE06 the polar cell lies 27 to 34% of the way from the pure phase to the tetragonal phase, so its piezoelectric constants can be far from an undistorted one's. The polar phase's softest strain has a modulus of 7 GPa in r²SCAN+rVV10, 11 GPa in r²SCAN, 8 GPa in PBEsol, 44 GPa in LDA and 12 GPa in HSE06, so the constants d that involve it are uncertain.", "r²SCAN+rVV10": -20.7, "r²SCAN": -8.03, "PBEsol": -18.65, "LDA": -4.36, "HSE06": -6.43}, {"member": "HfO2", "note": "No value in r²SCAN+rVV10. It's unstable against some strain, so nothing that rests on its stiffness is given. In r²SCAN and HSE06 the polar cell lies 28 to 32% of the way from the pure phase to the tetragonal phase, so its piezoelectric constants can be far from an undistorted one's. In r²SCAN+rVV10, r²SCAN and PBEsol the polar cell would deform if it were wholly free. The polar phase's softest strain has a modulus of 40 GPa in LDA and 5 GPa in HSE06, so the constants d that involve it are uncertain. The polar phase's ions don't respond linearly to fields of ±1 MV/cm in r²SCAN+rVV10, so its linear values may hold only for much smaller ones.", "LDA": -4.35, "HSE06": -14.33}, {"member": "ZrO2", "note": "In r²SCAN+rVV10, r²SCAN, PBEsol and HSE06 the polar cell lies 25 to 35% of the way from the pure phase to the tetragonal phase, so its piezoelectric constants can be far from an undistorted one's. In PBEsol the polar cell would deform if it were wholly free. The polar phase's softest strain has a modulus of 2 GPa in r²SCAN+rVV10, 8 GPa in r²SCAN, 48 GPa in LDA and 9 GPa in HSE06, so the constants d that involve it are uncertain.", "r²SCAN+rVV10": -26.22, "r²SCAN": -14.53, "LDA": -2.83, "HSE06": -8.75}], "agreement": {"margin": 0.05, "all methods": {"on_each_member's_sign": {"agree": 3, "disagree": 0}, "on_each_pair's_order": {"agree": 1, "disagree": 1, "too_close_to_tell": 1}}, "HSE06 against LDA": {"on_each_member's_sign": {"agree": 3, "disagree": 0}, "on_each_pair's_order": {"agree": 1, "disagree": 1, "too_close_to_tell": 1}, "mean_difference": -5.99, "mean_absolute_difference_as_percent_of_the_mean_size": 155.7, "mean_absolute_difference_in_changes_between_members_as_percent_of_their_mean_size": 517.0}, "r²SCAN+rVV10 against LDA": {"on_each_member's_sign": {"agree": 2, "disagree": 0}, "on_each_pair's_order": {"agree": 0, "disagree": 1}, "mean_difference": -19.9, "mean_absolute_difference_as_percent_of_the_mean_size": 552.6, "mean_absolute_difference_in_changes_between_members_as_percent_of_their_mean_size": 460.8}, "r²SCAN against LDA": {"on_each_member's_sign": {"agree": 2, "disagree": 0}, "on_each_pair's_order": {"agree": 0, "disagree": 1}, "mean_difference": -7.68, "mean_absolute_difference_as_percent_of_the_mean_size": 213.8, "mean_absolute_difference_in_changes_between_members_as_percent_of_their_mean_size": 524.8}}}, {"quantity": "the tetragonal phase's mean static permittivity", "methods_and_checks": ["DFT, for one domain at 0 K, from structures that the learned potential PET-MAD proposed. Each functional has its own relaxations. Against measurements, the static permittivity of stress-free cells in r²SCAN+rVV10 had errors of −31 to +145% (8 values) in HfO2 and its alloys and −11 to +27% (6 values) in ZrO2 and its alloys."], "members": [{"member": "Hf0.5Zr0.5O2", "note": "In HSE06 the tetragonal cell has distorted with the cell's own period, and only 73% of the Hf and Zr that could have eight bonds keep them. That can halve its permittivity. The other methods are in a less distorted form.", "r²SCAN+rVV10": 38.7, "r²SCAN": 41.0, "PBEsol": 42.2, "HSE06": 36.5}, {"member": "HfO2", "note": "In r²SCAN+rVV10, r²SCAN, PBEsol and HSE06 the tetragonal cell has distorted with the cell's own period, and only 58 to 77% of the Hf and Zr that could have eight bonds keep them. That can halve its permittivity. In r²SCAN+rVV10 the tetragonal cell would deform if it were wholly free, so its permittivity is only that of a held cell. The other methods weren't tested for that.", "PBEsol": 38.7, "LDA": 36.1, "HSE06": 34.3}, {"member": "ZrO2", "r²SCAN+rVV10": 36.5, "r²SCAN": 38.7, "PBEsol": 39.1, "LDA": 35.0, "HSE06": 37.3}]}, {"quantity": "the monoclinic phase's mean static permittivity", "methods_and_checks": ["DFT, for one domain at 0 K, from structures that the learned potential PET-MAD proposed. Each functional has its own relaxations. Against measurements, the static permittivity of stress-free cells in r²SCAN+rVV10 had errors of −31 to +145% (8 values) in HfO2 and its alloys and −11 to +27% (6 values) in ZrO2 and its alloys."], "members": [{"member": "Hf0.5Zr0.5O2", "r²SCAN+rVV10": 22.1, "r²SCAN": 22.2, "PBEsol": 23.1, "LDA": 22.7, "HSE06": 21.4}, {"member": "HfO2", "r²SCAN+rVV10": 21.5, "r²SCAN": 21.7, "PBEsol": 22.7, "LDA": 22.6, "HSE06": 20.9}, {"member": "ZrO2", "r²SCAN+rVV10": 22.8, "r²SCAN": 23.0, "PBEsol": 23.8, "LDA": 23.1, "HSE06": 22.2}], "agreement": {"margin": 0.2, "all methods": {"on_each_member's_sign": {"agree": 3, "disagree": 0}, "on_each_pair's_order": {"agree": 2, "disagree": 0, "too_close_to_tell": 1}}, "r²SCAN against r²SCAN+rVV10": {"on_each_member's_sign": {"agree": 3, "disagree": 0}, "on_each_pair's_order": {"agree": 3, "disagree": 0}, "mean_difference": 0.167, "mean_absolute_difference_as_percent_of_the_mean_size": 0.8, "mean_absolute_difference_in_changes_between_members_as_percent_of_their_mean_size": 7.7}, "PBEsol against r²SCAN+rVV10": {"on_each_member's_sign": {"agree": 3, "disagree": 0}, "on_each_pair's_order": {"agree": 3, "disagree": 0}, "mean_difference": 1.07, "mean_absolute_difference_as_percent_of_the_mean_size": 4.8, "mean_absolute_difference_in_changes_between_members_as_percent_of_their_mean_size": 15.4}, "LDA against r²SCAN+rVV10": {"on_each_member's_sign": {"agree": 3, "disagree": 0}, "on_each_pair's_order": {"agree": 2, "disagree": 0, "too_close_to_tell": 1}, "mean_difference": 0.667, "mean_absolute_difference_as_percent_of_the_mean_size": 3.0, "mean_absolute_difference_in_changes_between_members_as_percent_of_their_mean_size": 61.5}, "HSE06 against r²SCAN+rVV10": {"on_each_member's_sign": {"agree": 3, "disagree": 0}, "on_each_pair's_order": {"agree": 3, "disagree": 0}, "mean_difference": -0.633, "mean_absolute_difference_as_percent_of_the_mean_size": 2.9, "mean_absolute_difference_in_changes_between_members_as_percent_of_their_mean_size": 7.7}}}]}